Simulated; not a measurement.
{"formula": "UNi2Al3", "space_group": "P6/mmm", "property": "optical response and colour of a metal", "method": {"name": "r²SCAN", "program": "dft", "known_error": "In our tests on 21 metals, its reflectance near 633 nm missed the measured one by 4 percentage points in the median, but by 19 to 28 in copper, TiN and AuAl₂, and in an earlier test by 38 in VN."}, "notes": ["The spectrum is that of independent particles, without local fields or spin–orbit coupling. The free electrons' damping isn't calculated, but taken as 0.1 eV. The transitions between bands are smeared by 0.1 eV, and their lifetimes, which would smooth peaks and dips, are left out.", "A reflectance is a flat surface's at normal incidence, and the colour is that of its mirror reflection in daylight. They and ε are means over polarisations. The film is free-standing and has that mean ε, and the sunlight is AM1.5G. The sphere is far smaller than the wavelength, and a value for a range is a mean over photon energy.", "These are the figures of the magnetic order that is given, and can change much with that order. The plasma energy and colour can be far off if the moments are false. Correlation, which makes the electrons of a narrow f band heavier, is left out, so the real plasma energies are probably lower. Its magnetic order, with its orbitals, has less symmetry than the structure, and so adds to any difference between polarisations. Domains, or warmth, would average that part out. r²SCAN misplaces the f levels of uranium, so the transitions from or to them are unreliable.", "The lowest plasmon is taken as the first energy at which ε₁ rises through zero with an ε₂ under 2, or under 5 if that zero is sharp. The strongest peak of energy loss can lie far higher. Over 8 eV ε₁ often grazes zero, so the plasmon can be many eV wide, and another zero could have counted. Its energy hasn't been tested against measurement.", "The remaining notes are on the crystal's structure and ground state.", "A partly filled 5f shell has several states in r²SCAN, and a calculation can end in one that is up to 0.1 eV per atom above the lowest, with another gap and another ranking of the magnetic orders. In our tests, r²SCAN's volumes for metals with moments on uranium ran from 4% too small to 7% too large.", "DFT can miss strong correlation in the 5f bands of uranium, so the real states at the Fermi level may be quite different.", "r²SCAN can give a metal moments that are too large, or that the real one lacks, and can choose the wrong order."], "caution": "The crystal's structure or ground state is in some doubt; see the notes after the results.", "values": {"unscreened_plasma_energy_of_free_electrons_eV": 3.0, "least_unscreened_plasma_energy_over_polarisations_eV": 2.07, "polarisation_of_plasmon_and_onset": "along c", "lowest_plasmon_eV": 16.36, "interband_onset_eV": null, "reflectance_percent": {"450 nm": 46, "550 nm": 51, "633 nm": 54, "650 nm": 53}, "permittivity_at_633_nm": {"ε1": 0.91, "ε2": 21}, "interband_ε2": {"0.5 eV": 41, "0.75 eV": 47, "1 eV": 46, "1.25 eV": 33, "1.5 eV": 24, "2 eV": 21, "3 eV": 13, "5 eV": 10}, "colour_CIELAB": {"L*": 77, "a*": 2, "b*": 6, "C*": 6}, "sunlight_absorbed_by_an_opaque_piece_percent": 43, "daylight_through_a_10_nm_film_percent": 27, "width_of_hyperbolic_range_eV": 0.0, "absorption_of_a_small_sphere_in_water_um2_per_um3": {"400 to 700 nm": 16, "700 to 1350 nm": 5.3}, "mean_interband_ε2_from_800_to_2500_nm": 39}, "structure": {"cell": {"a": 5.192, "c": 4.024}, "sites": [["U", "1a", 0, 0, 0], ["Ni", "2c", "1/3", "2/3", 0], ["Al", "3g", 0.5, 0, 0.5]], "relaxed_in": "r²SCAN", "starting_structure": "a measured one from the Crystallography Open Database"}, "ground_state": {"method": "r²SCAN", "program": "dft", "energy_above_hull_meV_per_atom": 4, "magnetic_order": "antiferromagnetic"}, "notes_on_the_results": {"notes": ["The free electrons' plasma energy is 3.00 eV (2.3 across c and 4.0 along c). The plasmon is given for light polarised along c, where the crystal conducts best. That polarisation's ε₁ first rises through zero at 1.27 eV, but with an ε₂ of 19 that is too damped to count as a plasmon. The lowest zero that is sharp, or has little loss, is the plasmon at 16.36 eV.", "For light polarised along c, the ε₂ of the transitions between bands is already over 1 at 0.3 eV, the lowest energy that is looked at, so no onset is given. A clear window, in which it stays under 1 just above the plasmon, is looked for only where the plasmon lies under 5 eV.", "At 633 nm, by axis, ε is −0.71 + 21i across c and 4.1 + 20i along c. Depending on the polarisation, the reflectance runs from 51 to 57%, a contrast of 6 points.", "The absorption of a small sphere of it in water has no strong, clear peak between 0.5 and 5 eV, but rises to 52 μm² per μm³ by 5 eV. The sphere's plasmon needs ε₁ near −3.5 and a small ε₂.", "From 1.28 eV to 2.46 eV, ε₁ is negative for one polarisation and positive for another, and that is the widest of several such stretches. But to count as hyperbolic it has to be larger in size than ε₂ in both, and no such range is 0.05 eV wide. Within that stretch it comes nearest at 1.56 eV, where ε is −3.8 + 25i across c and 3.6 + 19i along c.", "The remaining notes are on the crystal's structure and ground state.", "The ground state's moments on uranium are the spins alone, without the orbital moments that spin–orbit coupling brings. The real moments on uranium, and their order, may be quite different, and in many such metals they vanish.", "In its magnetic order, a distortion strains the crystal by up to 0.2%, which is averaged out in the structure that is given."]}, "run_times": {"this_property": ["r²SCAN single point with independent-particle optics (12 atoms, 600 k-points, 101 empty bands, spin-polarised): 61 min on 16 vCPUs (AMD EPYC)."]}}